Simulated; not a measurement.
{"formula": "C16H16N2O5Zn", "space_group": "P-1", "property": "relaxed structure and formation energy", "method": {"name": "r²SCAN+rVV10", "program": "dft", "known_error": "On molecular and organic crystals with hydrogen in our tests, none with a Hubbard U, it put 14 formation energies 0.1 eV per atom below their measured enthalpies, and made volumes 5% too small, on average. Its competing phases and elements may have used any of our builds. Put on one zero, their energies agreed within 0.13 meV per atom in nine of ten, but about one magnetic run in fifty ended in another state."}, "notes": ["The hull is built from a list of measured and predicted phases of these elements, in the same method. Most of those were relaxed by a learned potential and then loosely by DFT, which in a few left the potential's cell as it was.", "The formation energy leaves out zero-point energy, which matters with so much hydrogen.", "An organic compound can lie far above the hull and still keep, since its bonds change only over high barriers.", "The groups are judged by their atoms' distances, and leave out bonds to metals.", "A label such as N1 counts that element's sites, in the structure's order.", "The formation energy is relative to N₂ molecules, H₂ molecules, hcp Zn, graphite and O₂ molecules.", "Our list of phases has no other structure of this formula, so none was compared.", "The gap in r²SCAN+rVV10 is typically 20 to 30% too narrow, by our tests."], "structure": {"cell": {"a": 8.127, "b": 9.413, "c": 10.894, "alpha": 88.89, "beta": 109.54, "gamma": 103.2}, "sites": [["N", "2i", 0.1632, 0.0431, 0.3151], ["N", "2i", 0.1694, 0.7637, 0.1369], ["H", "2i", 0.0384, 0.282, 0.0384], ["H", "2i", 0.1265, 0.6013, 0.8521], ["H", "2i", 0.1553, 0.5747, 0.6225], ["H", "2i", 0.1484, 0.9759, 0.4934], ["H", "2i", 0.1929, 0.129, 0.1458], ["H", "2i", 0.2774, 0.221, 0.605], ["H", "2i", 0.299, 0.782, 0.6016], ["H", "2i", 0.3158, 0.8723, 0.7243], ["H", "2i", 0.3283, 0.3821, 0.2437], ["H", "2i", 0.3277, 0.5541, 0.4436], ["H", "2i", 0.39, 0.7997, 0.3058], ["H", "2i", 0.3979, 0.5377, 0.8613], ["H", "2i", 0.3959, 0.4794, 0.5959], ["H", "2i", 0.4048, 0.3495, 0.0281], ["H", "2i", 0.4434, 0.0529, 0.1089], ["H", "2i", 0.4285, 0.3178, 0.7885], ["Zn", "2i", 0.0203, 0.8523, 0.2178], ["C", "2i", 0.004, 0.6474, 0.3765], ["C", "2i", 0.0436, 0.4903, 0.5622], ["C", "2i", 0.0972, 0.7078, 0.013], ["C", "2i", 0.1887, 0.0692, 0.4415], ["C", "2i", 0.1889, 0.642, 0.9533], ["C", "2i", 0.2132, 0.1551, 0.2472], ["C", "2i", 0.2631, 0.2072, 0.5032], ["C", "2i", 0.2764, 0.0503, 0.9026], ["C", "2i", 0.288, 0.2959, 0.3027], ["C", "2i", 0.315, 0.325, 0.4338], ["C", "2i", 0.3365, 0.7524, 0.2064], ["C", "2i", 0.3632, 0.6315, 0.0241], ["C", "2i", 0.4017, 0.4759, 0.4972], ["C", "2i", 0.4353, 0.6862, 0.154], ["C", "2i", 0.4352, 0.0252, 0.0104], ["C", "2i", 0.473, 0.567, 0.9645], ["O", "2i", 0.1154, 0.3296, 0.7287], ["O", "2i", 0.153, 0.7361, 0.424], ["O", "2i", 0.1689, 0.1068, 0.9395], ["O", "2i", 0.2521, 0.0214, 0.7859], ["O", "2i", 0.3572, 0.7935, 0.6957]], "relaxed_in": "r²SCAN+rVV10", "before_relaxation": {"source": "a measured one from the Crystallography Open Database", "space_group": "P-1", "cell": {"a": 8.366, "b": 9.236, "c": 11.163, "alpha": 90.48, "beta": 110.35, "gamma": 100.73}, "sites": [["N", "2i", 0.1533, 0.0421, 0.3137], ["N", "2i", 0.1604, 0.7579, 0.139], ["H", "2i", 0.0238, 0.2943, 0.0321], ["H", "2i", 0.1346, 0.6, 0.8706], ["H", "2i", 0.1365, 0.5671, 0.6101], ["H", "2i", 0.1493, 0.9974, 0.4861], ["H", "2i", 0.1872, 0.13, 0.1608], ["H", "2i", 0.2849, 0.2293, 0.5888], ["H", "2i", 0.3025, 0.7811, 0.6001], ["H", "2i", 0.3189, 0.8656, 0.7168], ["H", "2i", 0.3209, 0.366, 0.2547], ["H", "2i", 0.3396, 0.552, 0.4495], ["H", "2i", 0.3748, 0.7879, 0.2938], ["H", "2i", 0.4005, 0.5375, 0.8752], ["H", "2i", 0.4039, 0.4837, 0.5854], ["H", "2i", 0.4288, 0.356, 0.0278], ["H", "2i", 0.441, 0.0372, 0.0964], ["H", "2i", 0.4582, 0.3203, 0.7934], ["Zn", "2i", 0.008, 0.8474, 0.2181], ["C", "2i", 0.0006, 0.6453, 0.377], ["C", "2i", 0.043, 0.4905, 0.5608], ["C", "2i", 0.0934, 0.7017, 0.0166], ["C", "2i", 0.1844, 0.0736, 0.4385], ["C", "2i", 0.1871, 0.638, 0.9578], ["C", "2i", 0.206, 0.1509, 0.2487], ["C", "2i", 0.2651, 0.212, 0.5003], ["C", "2i", 0.2793, 0.0534, 0.9048], ["C", "2i", 0.2866, 0.292, 0.3044], ["C", "2i", 0.3174, 0.3261, 0.433], ["C", "2i", 0.3255, 0.749, 0.2069], ["C", "2i", 0.3584, 0.6303, 0.0272], ["C", "2i", 0.4056, 0.4792, 0.4972], ["C", "2i", 0.4262, 0.6856, 0.155], ["C", "2i", 0.4349, 0.023, 0.0104], ["C", "2i", 0.4689, 0.567, 0.967], ["O", "2i", 0.1151, 0.3334, 0.7278], ["O", "2i", 0.1436, 0.7329, 0.4245], ["O", "2i", 0.1728, 0.1097, 0.9413], ["O", "2i", 0.2574, 0.0281, 0.7902], ["O", "2i", 0.3623, 0.7954, 0.6915]]}}, "values": {"formation_energy_eV_per_atom": -0.322, "energy_above_hull_meV_per_atom": 173, "cohesive_energy_eV_per_atom": 4.98, "band_gap_eV": 3.4, "gap_is_direct": false, "least_direct_gap_eV": 3.41, "density_g_per_cm3": 1.66, "volume_Å3_per_atom": 9.54, "magnetic_order": "none", "covalent_groups_of_non_metals_per_formula_unit": {"C12H12N2": 1, "C4H2O4": 1, "H2O": 1}, "dimensions_of_bonding": 3, "is_polar": false, "nearest_neighbours_Å": {"H–O": 0.97, "H–C": 1.08, "C–O": 1.25, "C–C": 1.33, "N–C": 1.34, "Zn–O": 1.98}, "neighbours": {"N1 and N2": "2 C at 1.34 Å (118° apart) and 1 Zn at 2.00 to 2.04 Å", "H1, H2, H3, H4, H5, H6, H9, H10, H11, H12, H13, H14, H15 and H16": "1 C at 1.08 to 1.10 Å", "H7 and H8": "1 O at 0.97 to 0.98 Å, facing 1 O at 1.81 to 1.90 Å (O–H···O 170 to 176°)", "Zn": "4 O (2 at 1.98 to 2.00 and 2 at 2.50 to 2.73 Å) and 2 N at 2.00 and 2.04 Å", "C1 and C8": "2 O at 1.25 to 1.29 Å (122 to 123° apart) and 1 C at 1.48 to 1.49 Å", "C2, C5, C7, C9, C14 and C15": "1 H at 1.08 to 1.09 Å and 2 C at 1.33 to 1.49 Å (C–C–C 119 to 123°)", "C3, C4, C6 and C11": "1 H at 1.08 to 1.09 Å, 1 N at 1.34 Å and 1 C at 1.38 Å (N–C–C 122 to 123°)", "C10 and C12": "3 C at 1.39 to 1.50 Å", "C13 and C16": "2 H at 1.09 to 1.10 Å (107 to 108° apart) and 2 C at 1.50 to 1.54 Å (C–C–C 111 to 112°)", "O1 and O3": "1 C at 1.28 to 1.29 Å and 1 Zn at 1.98 to 2.00 Å (C–O–Zn 101 to 109°)", "O2 and O4": "1 C at 1.25 Å and 1 Zn at 2.50 to 2.73 Å (C–O–Zn 75 to 79°)", "O5": "2 H at 0.97 and 0.98 Å (105° apart)"}, "shortest_distances_of_other_pairs_Å": {"Zn–C": 2.58}, "lowest_mixture_of_other_formulas": [{"formula": "C", "share_of_atoms": 0.388}, {"formula": "NH3·H2O", "space_group": "Pbca", "share_of_atoms": 0.35, "formation_energy_eV_per_atom": -0.675}, {"formula": "H2O", "space_group": "R-3", "share_of_atoms": 0.15, "formation_energy_eV_per_atom": -1.067, "structure_is_from": "the Materials Project"}, {"formula": "CH4", "space_group": "I-43m", "share_of_atoms": 0.062, "formation_energy_eV_per_atom": -0.258, "structure_is_from": "the Materials Project"}, {"formula": "ZnO", "space_group": "P6_3mc", "share_of_atoms": 0.05, "formation_energy_eV_per_atom": -1.665, "structure_is_from": "the Materials Project"}], "energy_above_that_mixture_meV_per_atom": 173}, "measured": ["Measured at 100 K: a = 8.366 Å, b = 9.236 Å, c = 11.163 Å, α = 90.48°, β = 110.35° and γ = 100.73° (Aggarwal et al., Chemical communications (Cambridge, England), 2017; COD 7119410). The relaxed volume is 3.6% smaller. In the measured cell, the relaxed fractional coordinates put every atom but H within 0.11 Å of its measured place, and every H within 0.24 Å. A measured place of H is often rough, above all where it was found with X-rays, which hardly see H and put it too near the atom that it is bonded to."], "notes_on_the_results": {"notes": ["DFT reaches this structure both by itself and after a learned potential has taken the relaxation's first steps. No distortion of lower symmetry was looked for, except any that an order of spins or orbitals brings, so the crystal may be unstable against one.", "No moments survive from a start with parallel spins.", "The band gap is indirect, from the zone-boundary point k = (0, 0, 0.5) to the zone-boundary point k = (−0.5, 0.5, 0.5). The least direct gap lies at the zone-boundary point k = (0.5, −0.5, 0). Here k is in the reciprocal axes of the conventional cell."]}, "run_times": {"relaxation_and_ground_state": ["The learned potential PET-MAD, first guess at the structure, which DFT may not use (80 atoms): 66 s on 4 vCPUs (AMD EPYC).", "r²SCAN+rVV10 single point, 2 runs (80 atoms, 12 k-points, spin-polarised): 15 to 16 s each on 16 vCPUs (AMD EPYC).", "r²SCAN+rVV10 relaxation, 4 runs (80 atoms): from 12 s (12 k-points, 2 steps) to 47 s (12 k-points, 14 steps) on 16 vCPUs (AMD EPYC), summing to 2.0 min.", "r²SCAN+rVV10 single point with band energies, 3 runs (80 atoms, 12 k-points): from 15 s (bands at 15 k-points) to 42 s (bands at 96 k-points) on 16 vCPUs (AMD EPYC), summing to 98 s.", "Together these used 70 vCPU-minutes."]}}